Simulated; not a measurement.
{"formula": "La6Co13In", "space_group": "I4/mcm", "property": "relaxed structure and formation energy", "method": {"name": "r²SCAN", "program": "dft", "known_error": "On magnetic metals in our tests, it missed measured formation enthalpies by 0.08 eV per atom and volumes by 2% on average. Its competing phases and elements may have used any of our builds. Put on one zero, their energies agreed within 0.13 meV per atom in nine of ten, but about one magnetic run in fifty ended in another state."}, "notes": ["A learned potential took the relaxation's first steps, and DFT finished it. No distortion of lower symmetry was looked for, except any that an order of spins or orbitals brings, so the crystal may be unstable against one.", "The hull is built from a list of measured and predicted phases of these elements, in the same method. Most of those were relaxed by a learned potential and then loosely by DFT, which in a few left the potential's cell as it was.", "In our tests the cohesive energies of 22 transition metals missed by 0.4 eV per atom on average, and a compound carries its elements' errors in proportion.", "The states at the Fermi level are averaged over about 0.1 eV.", "A label such as La1 counts that element's sites, in the structure's order.", "The formation energy is relative to double hcp La, ferromagnetic fcc Co (lower in r²SCAN than its usual form) and tetragonal In.", "Our list of phases has no other structure of this formula, so none was compared.", "r²SCAN puts the magnetic metals Cr, Fe and Co too low in energy beside many of their compounds, so one that has been made can seem unstable, most of all where that element is among its competing phases. In our tests, the formation energies of CoSb, Co₂P, Zr₂Co, HfCo₂, FeGe, FeSi and Cr₃Si lay about 0.1 to 0.2 eV per atom above measured ones, but those of Pt's alloys with Cr or Fe (CrPt₃, FePt, FePt₃ and Fe₃Pt) lay about as far below.", "r²SCAN can give a metal moments that are too large, or that the real one lacks, and can choose the wrong order."], "structure": {"cell": {"a": 7.926, "c": 24.292}, "sites": [["La", "8f", 0, 0, 0.1035], ["La", "16l", 0.1583, 0.6583, 0.1824], ["Co", "4d", 0, 0.5, 0], ["Co", "16k", 0.0641, 0.209, 0], ["Co", "16l", 0.112, 0.612, 0.4147], ["Co", "16l", 0.1793, 0.6793, 0.0544], ["In", "4a", 0, 0, 0.25]], "relaxed_in": "r²SCAN", "before_relaxation": {"source": "a calculated one from the Materials Project", "space_group": "I4/mcm", "cell": {"a": 8.062, "c": 23.24}, "sites": [["La", "8f", 0, 0, 0.1005], ["La", "16l", 0.1624, 0.6624, 0.1796], ["Co", "4d", 0, 0.5, 0], ["Co", "16k", 0.0645, 0.2136, 0], ["Co", "16l", 0.1131, 0.6131, 0.4122], ["Co", "16l", 0.177, 0.677, 0.0555], ["In", "4a", 0, 0, 0.25]]}}, "values": {"formation_energy_eV_per_atom": -0.089, "energy_above_hull_meV_per_atom": 18, "cohesive_energy_eV_per_atom": 4.46, "band_gap_eV": 0.0, "states_at_fermi_level_per_eV_per_atom": 0.68, "unenhanced_sommerfeld_coefficient_mJ_per_K2_per_mol_of_atoms": 1.61, "density_g_per_cm3": 7.46, "volume_Å3_per_atom": 19.07, "magnetic_order": "ferromagnetic", "kind_of_order_is_decided_in_this_method": true, "net_moment_μB_per_formula_unit": 20.54, "dimensions_of_bonding": 3, "is_polar": false, "nearest_neighbours_Å": {"Co–Co": 2.36, "La–Co": 3.05, "La–In": 3.41}, "neighbours": {"La1": "12 Co (4 at 3.05, 4 at 3.15 and 4 at 3.23 Å), 4 La at 3.55 Å and 1 In at 3.56 Å", "La2": "4 Co (1 at 3.12, 2 at 3.21 and 1 at 3.49 Å), 2 In at 3.41 Å and 4 La (3 at 3.55 and 1 at 3.87 Å)", "Co1": "12 Co (4 at 2.36, 4 at 2.41 and 4 at 2.42 Å) [icosahedron]", "Co2": "10 Co at 2.36 to 2.54 Å and 2 La at 3.05 Å", "Co3": "7 Co at 2.42 to 2.54 Å and 5 La (2 at 3.21, 2 at 3.23 and 1 at 3.49 Å) [icosahedron]", "Co4": "9 Co at 2.41 to 2.64 Å and 3 La (1 at 3.12 and 2 at 3.15 Å) [icosahedron]", "In": "10 La (8 at 3.41 and 2 at 3.56 Å)"}, "lowest_mixture_of_other_formulas": [{"formula": "LaCo3", "space_group": "R-3m", "share_of_atoms": 0.613, "formation_energy_eV_per_atom": -0.036, "structure_is_from": "Alexandria"}, {"formula": "La8CoIn3", "space_group": "P6_3mc", "share_of_atoms": 0.2, "formation_energy_eV_per_atom": -0.41, "structure_is_by_analogy": true}, {"formula": "LaCo13", "space_group": "Fm-3c", "share_of_atoms": 0.187, "formation_energy_eV_per_atom": -0.012, "structure_is_from": "the Materials Project"}], "energy_above_that_mixture_meV_per_atom": 18}, "notes_on_the_results": {"notes": ["The relaxed crystal is itself among the listed phases, one from the Materials Project, and the Materials Project or the COD lists a sample in its space group."]}, "run_times": {"relaxation_and_ground_state": ["The learned potential PET-OMat, first guess at the structure, which DFT may not use (40 atoms): 11 s on 4 vCPUs (AMD EPYC).", "r²SCAN single point (40 atoms, 16 k-points, spin-polarised): 78 s on 4 vCPUs (AMD EPYC).", "r²SCAN single point, 31 runs: from 19 s (40 atoms, 75 k-points, light settings) to 3.7 min (40 atoms, 75 k-points, spin-polarised, light settings) on 16 vCPUs, summing to 41 min.", "r²SCAN relaxation, 4 runs (spin-polarised): from 1.9 min (40 atoms, 75 k-points, 7 steps) to 5.1 min (80 atoms, 32 k-points, 7 steps) on 16 vCPUs, summing to 14 min.", "r²SCAN single point, 2 runs (40 atoms, 75 k-points, spin-polarised, light settings): 4.1 to 7.7 min each on 16 vCPUs (AMD EPYC).", "r²SCAN single point (40 atoms, 75 k-points, spin-polarised, light settings): 26 min on 32 vCPUs (Intel Xeon).", "r²SCAN single point, with its SCF unconverged (40 atoms, 75 k-points, spin-polarised, light settings): 8.8 min on 16 vCPUs (AMD EPYC).", "r²SCAN single point with band energies (40 atoms, 128 k-points, bands at 38 k-points, spin-polarised): 2.1 min on 16 vCPUs (AMD EPYC).", "Together these used 35 vCPU-hours."]}}